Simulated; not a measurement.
{"formula": "BaPdTeO6", "space_group": "P312", "property": "point defect", "of": {"defect": "Fe on Pd's site"}, "method": {"name": "r²SCAN supercell at one k-point, searched from several starting structures in PBEsol, corrected for its size, and set against HSE06's band edges", "program": "VASP 6.6.1, with our DFT code for the band edges and the permittivity, and pydefect 0.10.1 for the correction", "known_error": "Twenty-nine levels of Ti to Cu, nearly all in tetrahedral semiconductors, were 0.2 eV from measured ones on average, but both in gaps of over 3.5 eV were 0.8 too high; formation energies were 0.5 eV off for Schottky and Frenkel pairs, nearly all in halides, and a like calculation of neutral oxygen vacancies was 0.8 eV off."}, "notes": ["Charges from +2 to −4 were calculated, in a supercell of 72 atoms whose images lie 10.4 Å apart. There, at one mean-value k-point, away from Γ, VASP relaxed 37 defect structures with PBEsol, and then, with r²SCAN, the best at each charge that the defect held. A relaxation stops, often at its first step in the second functional, once it is predicted to gain under 4 meV more in the first or 8 meV in the second, and that gain is counted. One that runs out of steps may have up to 50 meV left. The size correction (after Kumagai and Oba) uses a static permittivity of 7.7 to 11.4 by axis.", "The band edges are HSE06's, by our DFT code, 3.3 eV apart. Aligned by the mean electrostatic potential, HSE06's valence-band top lies 0.96 eV below r²SCAN's, and its conduction-band bottom 0.40 eV above r²SCAN's, whose gap is 1.97 eV with the supercell's settings. These values leave out spin–orbit coupling, which narrows the ground state's gap by 0.05 eV. Unless it is said below, a deep level stays put while those edges move, so its depth changes by that edge's shift.", "Only the nearest neighbours are listed, so longer bonds may be left out.", "The remaining notes are on the crystal's structure and ground state.", "In our tests on compounds of Rh, Ir, Pd, Pt or Au with oxygen or a halogen, the gap in r²SCAN was typically 30 to 50% narrower than HSE06's, which may itself be too wide."], "caution": "Some of these results are doubtful; see the notes after them.", "structure": {"cell": {"a": 5.22, "c": 5.841}, "sites": [["Ba", "1a", 0, 0, 0], ["Pd", "1d", "1/3", "2/3", 0.5], ["Te", "1f", "2/3", "1/3", 0.5], ["O", "6l", 0.3798, 0.0095, 0.6873]], "relaxed_in": "r²SCAN", "starting_structure": "a calculated one from the Alexandria database"}, "values": {"stable_charges": null, "transition_levels": null, "formation_energy_with_fermi_level_at_valence_band_top_eV": null, "formation_energy_with_fermi_level_in_mid_gap_eV": null}, "ground_state": {"method": "r²SCAN", "program": "our DFT code", "energy_above_hull_meV_per_atom": 0, "magnetic_order": "none"}, "notes_on_the_results": {"notes": ["The defect's levels aren't settled, since at a charge of −3 a run didn't finish or didn't settle.", "The study goes on without counting those runs of the defect, so none of the numbers below is settled. As the Fermi level rises through the gap, the defect's charge goes from +1 to 0, then −1, then −3. (+1/0) lies 1.37 eV above the valence-band top and 1.95 eV below the conduction-band bottom. (0/−1) lies 1.96 eV above the valence-band top and 1.35 eV below the conduction-band bottom. (−1/−3) lies 3.04 eV above the valence-band top and 0.28 eV below the conduction-band bottom. It takes more than one electron at once (negative U), and there the charge −2 lies 0.57 eV higher.", "At a charge of −3, with one unpaired electron and 74% of the atoms' spin on one Fe and two Pd, it has 6 O at 1.94 to 1.97 Å, where Pd had 6 O at 2.01 Å. At a charge of −1, with five unpaired electrons and 85% of the atoms' spin on one Fe, it has 6 O at 2.04 Å, where Pd had 6 O at 2.01 Å. At a charge of 0, with two unpaired electrons and 91% of the atoms' spin on one Fe, it has 6 O at 1.90 Å, where Pd had 6 O at 2.01 Å. At a charge of +1, with three unpaired electrons and 86% of the atoms' spin on one Fe, it has 6 O at 1.88 Å, where Pd had 6 O at 2.01 Å.", "Formation energy, not settled: 0.29 eV with the Fermi level in mid-gap (−1.08 eV at the valence-band top and −1.63 eV at the conduction-band bottom), with chemical potentials, counted from the elements at 0 K, of −3.11 eV for Fe and −0.43 eV for Pd, in equilibrium with solid BaTeO₄ from the Materials Project, solid PdO from the Materials Project and solid Fe₂O₃ from the Materials Project. By these energies the crystal can't form from O₂ at 1000 K and 1 bar (−1.10 eV for O), so the growth that needs the least of that gas is taken, whether or not it is the best. Where the energy is below zero, the defect would form until it had moved the Fermi level.", "At a charge of +1 the defect can capture an electron from the conduction-band bottom, which frees 1.95 eV. Its luminescence isn't settled, since its levels aren't, so these numbers are only for information. The atoms then move, by 1.9 amu^½ Å in mass-weighted distance, and give 0.50 eV to phonons, so the emission peaks at 1.45 eV. Of that relaxation, 0.27 eV is the correction for the cell's size, mostly for the ions' polarisation beyond it. The motion and its forces are only those within the cell. By the forces that set off that motion, the phonons' mean energy is 58 meV, and so the Huang–Rhys factor is 8.7. That makes the band 0.40 eV wide at half its height in the cold, and 0.45 eV at 300 K. The two states' parabolas cross 1.0 eV up, which is the classical barrier to capture without light. Any error in HSE06's gap passes into these energies.", "At a charge of −1, −2 and −3 at least one starting structure didn't settle, or rearranged the whole cell, and is left out. Where Fe has a partly filled d or f shell, its levels are less sure, since r²SCAN misplaces such a shell. The spin isn't settled, since with four unpaired electrons the charge of 0 lies only about 0.07 eV higher than with two. At a charge of +2 a state with four unpaired electrons lay lowest in PBEsol, but had some of its charge in a band. So the one that was kept, with no unpaired electrons, may be an excited state, and that charge more stable than it seems. That near the conduction-band bottom, and at so high a charge, (−1/−3) may not lie in the gap at all, given the error of the correction for the cell's size."]}, "run_times": {"this_property": ["Our DFT code, r²SCAN single point (9 atoms, 81 k-points): 12 s on 4 vCPUs (Intel Xeon).", "Our DFT code, HSE06 single point with band energies (9 atoms, 81 k-points, bands at 1 k-point): 19 s on 16 vCPUs (AMD EPYC).", "Our DFT code, r²SCAN single point with band energies (9 atoms, 180 k-points, bands at 4 k-points): 16 s on 4 vCPUs (Intel Xeon).", "Our DFT code, r²SCAN DFPT Γ-point phonons, permittivity and Born charges with their ground state (9 atoms, 5×5×5 k-mesh, further k-points of its own for the field's response): 25 s on 16 vCPUs (AMD EPYC).", "pydefect, finite-size charge corrections, 36 runs: 1 to 3 s each on 4 vCPUs, summing to 76 s.", "Its runs, timed or not, include those on the perfect crystal, and any on an element, but not those behind its hull of competing phases."]}}